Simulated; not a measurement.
{"formula": "Y4RuIn", "space_group": "F-43m", "property": "electric field gradients and quadrupole couplings", "method": {"name": "r²SCAN", "program": "dft", "known_error": "In our tests on 74 crystals, 83 quadrupole couplings of various elements lay typically 10% from the measured ones, and within 25% four times in five, though small ones can be far off."}, "notes": ["The gradients are for atoms at rest. Vzz is the tensor's principal value of largest size. A coupling is the size of eQVzz/h, for the isotope's tabulated quadrupole moment Q (Stone, IAEA, INDC(NDS)-0833, 2021). A site's number counts its element's sites in the structure's order.", "Spin–orbit coupling is left out, which can move the gradients at and beside In. In our tests it moved some heavy elements' by next to nothing, and Bi's in Bi₂Se₃ by over half."], "caution": "Some of these results are doubtful; see the notes after them.", "structure": {"cell": {"a": 13.652}, "sites": [["Y", "16e", 0.0978, 0.0978, 0.0978], ["Y", "24f", 0.3084, 0, 0], ["Y", "24g", 0.5579, 0.25, 0.25], ["Ru", "16e", 0.8885, 0.8885, 0.8885], ["In", "16e", 0.3324, 0.3324, 0.3324]], "relaxed_in": "r²SCAN", "starting_structure": "a calculated one from the Alexandria database"}, "values": {"sites": {"Y1": {"Vzz_1e21_V_per_m2": -1.39, "asymmetry": 0.0}, "Y2": {"Vzz_1e21_V_per_m2": -1.6, "asymmetry": 0.18}, "Y3": {"Vzz_1e21_V_per_m2": -2.21, "asymmetry": 0.5}, "Ru": {"Vzz_1e21_V_per_m2": 6.74, "asymmetry": 0.0, "isotope": "101Ru", "quadrupole_coupling_size_MHz": 74.9, "highest_NQR_line_MHz": 22.5}, "In": {"Vzz_1e21_V_per_m2": 9.67, "asymmetry": 0.0, "Vzz_axis": "along ⟨111⟩", "isotope": "115In", "quadrupole_coupling_size_MHz": 181, "highest_NQR_line_MHz": 30.1}}}, "ground_state": {"method": "r²SCAN", "program": "dft", "energy_above_hull_meV_per_atom": 6, "magnetic_order": "none"}, "notes_on_the_results": {"notes": ["Among the atoms of In, Vzz lies along 4 different directions.", "By Löwdin's projections, In's p orbital along the axis of Vzz holds 0.74 electrons, and the two across it 0.90 each on average. These counts move charge from anions to cations, so they compare only between sites with like neighbours, and to about 0.03 electron. In our tests an imbalance of under 0.2 electron followed the gradient poorly.", "At Y1, Y2, Y3 and Ru, a coarser mesh of k-points may change the gradient by up to a quarter, or by 0.04 × 10²¹ V/m² where it is small."]}, "run_times": {"this_property": ["r²SCAN single point with electric field gradients (24 atoms, 7×7×7 k-mesh): 15 s on 16 vCPUs (AMD EPYC).", "r²SCAN single point with electric field gradients (24 atoms, 5×5×5 k-mesh): 51 s on 4 vCPUs (Intel Xeon).", "r²SCAN single point (24 atoms, 5×5×5 k-mesh): 78 s on 4 vCPUs (Intel Xeon).", "Together these used 13 vCPU-minutes."]}}